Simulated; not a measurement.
{"material": "amorphous Sn₇₂Al₂₈ oxide", "family": "amorphous oxide semiconductors", "design": {"base": "Sn", "second": "Al", "second_percent": 28, "third": null, "third_percent": 0, "fourth": null, "fourth_percent": 0}, "nominal_atomic_percent": {"Al": 9.79, "O": 65.03, "Sn": 25.17}, "method": "The learned potential PET-MAD-S 1.6 cooled 6 melts of about 102 atoms (starting temperature 3300 to 3900 K) at 73 to 86 K/ps, with its pressure corrected to DFT's, to 45% of their starting temperature, and then to 300 K in a few ps. r²SCAN+rVV10 then relaxed each glass's atoms and volume at 0 K. Springs kept the hot anions from pairing. So fast a quench leaves more disorder than a real glass has, and the composition may really crystallise or unmix. VASP then calculated the cells in r²SCAN+rVV10 at one k-point, without spin. A cell counts as relaxed if no force is over 0.15 eV/Å. A learned potential proposes how the ions follow a strain or a field, and directions in which it slides are pinned. That can leave one cell's modulus a fifth too high. The moduli are Voigt's averages, an upper bound. Neighbours are counted within 1.32 times the cation's usual distance to its three nearest anions, and their means are over the cations. The mean bond length averages each kind of bond's median. The formation energy is from the elements' crystals and molecules, whose runs had their own cutoff and k-meshes, with no correction. The electrons' responses are plain r²SCAN's. ε∞ is from our DFT code, by perturbation theory on a 3×3×3 mesh, with the cells as VASP had relaxed them. The ions' part of κ is VASP's, with Born charges from a finite field at one k-point. The spectrum is VASP's, of independent electrons on a 3×3×3 mesh, with the empty bands raised by HSE06's shift. Tauc's line is fitted where α is 30,000 to 200,000 per cm, and no gap is given where it ends well below the cells' lowest transitions. The index is at 633 nm, from our DFT code's ε∞, with that spectrum's dispersion.", "check_against_measurements": {"summary": "Against measurements on dense films and bulk glasses of oxides and oxynitrides, this method's mean error, and its root-mean-square error in a change, were: density 1% low and 5% (45 cases); Young's modulus 18% low and 21% (29 cases); index 1% high and 3% (34 cases); dielectric constant κ 3% low and 37% (76 cases); Tauc gap 13% low and 23% (31 cases, and 1 with no value). Over amorphous materials of all sorts, they were 1% high and 2% for 50 bond lengths, and 1% high and 13% for 53 coordination numbers. No formation energy or thermal conductivity was compared. Those cases had ε∞ from VASP's finite field at one k-point, so the index and κ with our DFT code's ε∞ haven't been compared with measurements.", "properties": {"density": {"bar": "met", "least_change_taken_as_resolved": "12%"}, "Young's modulus": {"bar": "missed, with an error in a change of 21% (23% among films), against a bar of 11% and 64% for predicting no change", "least_change_taken_as_resolved": "26%"}, "refractive index": {"bar": "missed, with an error in a change of 4.1% among films, against a bar of 3.5% and 19% for predicting no change", "least_change_taken_as_resolved": "7%"}, "dielectric constant κ": {"bar": "missed, with an error in a change of 37% (45% among films), against a bar of 15% and 90% for predicting no change", "least_change_taken_as_resolved": "57%"}, "mean bond length": {"bar": "missed, with an error in a change of 2.7% among films, against a bar of 2% and 22% for predicting no change", "least_change_taken_as_resolved": "4%"}, "mean coordination number": {"bar": "missed, with an error in a change of 13% (15% among films), against a bar of 10% and 69% for predicting no change", "least_change_taken_as_resolved": "17%"}}}, "density_g_per_cm3": {"mean": 5.868, "standard_error": 0.068, "cells": 6}, "youngs_modulus_gpa": {"mean": 135.369, "standard_error": 7.165, "cells": 6}, "refractive_index": {"mean": 2.023, "standard_error": 0.011, "cells": 4}, "static_dielectric_constant": {"mean": 13.27, "standard_error": 0.266, "cells": 4}, "tauc_gap_ev": {"mean": 2.684, "standard_error": 0.039, "cells": 4}, "mean_coordination": {"mean": 5.559, "standard_error": 0.037, "cells": 6}, "mean_bond_length_angstrom": {"mean": 2.01, "standard_error": 0.002, "cells": 6}, "formation_energy_ev_per_atom": {"mean": -2.09, "standard_error": 0.007, "cells": 6}, "reuss_lower_bound_on_youngs_modulus_gpa": 126.426, "neighbours": {"Al": {"O": {"number": 4.717, "median_distance_angstrom": 1.822}}, "O": {"Al": {"number": 0.715, "median_distance_angstrom": 1.822}, "Sn": {"number": 2.275, "median_distance_angstrom": 2.069}}, "Sn": {"O": {"number": 5.889, "median_distance_angstrom": 2.069}}}, "spectrum": {"note": "Near and below the gap it includes the defect states that so fast a quench leaves.", "photon_energy_ev": [1.7, 2.2, 2.7, 3.2, 3.7, 4.2, 4.7, 5.2, 5.7], "epsilon_2": [0.0, 0.001, 0.019, 0.122, 0.379, 0.712, 0.943, 1.23, 1.478]}, "notes_on_the_results": {"remarks": ["HSE06's highest filled and lowest empty levels at Γ, which may be a defect's, lie 2.81, 2.66, 2.31, 2.54 eV apart in the cells. It puts the six levels on each side of the gap 1.14 eV further apart, on average, than r²SCAN does.", "Tauc's line is fitted to the cells' mean r²SCAN spectrum of independent electrons, raised by that much, where α is 30,000 to 200,000 cm⁻¹. α first reaches 10,000 cm⁻¹ at 3.25 eV and 100,000 cm⁻¹ at 4.70 eV.", "The cells' own indices are 1.992, 2.024, 2.036, 2.040, and those cells' mean density is 5.807 g/cm³."]}, "run_times": ["r²SCAN response to a field in our DFT code, 4 runs (100 to 103 atoms): 25 to 29 s each on one H100."]}